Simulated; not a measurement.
{"material": "amorphous SiO₂/largely crystalline HfO₂ with an oxide layer of 75% Gd and 25% Lu", "family": "dipole layers between amorphous silica and largely crystalline hafnia", "design": {"dopant": "Gd", "codopant": "Lu", "share": 25}, "added_cations_1e14_per_cm2": {"Gd": 5.44, "Lu": 1.81}, "method": "Learned potentials made this structure. NEP89 quenched the two films, and PET-MAD relaxed them, and then, with every mass set to 25 u, melted the middle of the stack at 5000 K, held it at 3200 K for 4.5 ps, cooled it to 1400 K in 9 ps and then to 100 K, and relaxed it. r²SCAN in VASP at 420 eV (PAW, Γ point, dipole correction) then relaxed it for up to 12 steps, towards 0.12 eV/Å. Atoms tagged 0 stayed where the potentials put them, and those tagged 2 moved as one body. A threshold shift is the vacuum step of a blank, which is the same stack with a layer of HfO₂, less this stack's. The learned potential is poor for open 4f shells, so it melted Y in place of Gd, and only the DFT relaxation tells the two apart. There Gd is trivalent, with its 4f electrons held in the core, so their levels are left out of the gap. Our DFT code has no PAW file of Eu, Gd or Yb with 4f in the core, so VASP calculated these cells. The undoped ones are our DFT code's.", "check_against_measurements": "This method missed its check: for six elements, differences between mean shifts were 0.32 V off, where 0.25 was allowed and predicting no change gives 0.44. That supports a large change's direction, and not its size. The other quantities are unchecked. Measured with Gd alone, in other stacks: about −0.35 V from a cap of unknown dose, though +0.11 V without the gate's silicon overlayer (Caraveo-Frescas et al., Applied Physics Letters, 2012). No measured shift was compared for Lu.", "limits": "There is no silicon channel, gate metal or fixed charge, and the layer was put at the interface by hand. The potentials have no explicit long-range electrostatics. PET-MAD's energies favour large dipoles more than r²SCAN's do, so it probably exaggerates differences between layers. The slab's free faces can set its gap. The melt's height is fixed by an assumed volume for each oxide, which the added thickness mostly repeats.", "note": "This is one small glass. Its step scatters from glass to glass by 0.6 to 1.2 V, depending on the layer, so only the mean of many is a prediction. A state's shares are of its weight inside VASP's PAW spheres, and another division would give other shares.", "zero_of_the_shifts": "The blank only adds HfO₂ to HfO₂, which should shift nothing, yet its vacuum step lies 0.26 ± 0.05 V from that of the stack with no layer, for an unknown cause. So the zero of these shifts is unsure by about that much, and those from the blank were mostly more negative than the measured ones.", "threshold_shift_of_all_cells_V": {"mean": -0.464, "standard_error": 0.085, "cells": 128, "mean_from_the_stack_with_no_layer": -0.2}, "r2SCAN": {"vacuum_step_hafnia_less_silica_eV": -0.685, "slab_gap_eV": 4.294, "highest_filled_state_shares": {"O": 0.95, "Si": 0.0, "Hf": 0.05, "Gd": 0.0, "Lu": 0.0}, "lowest_empty_state_shares": {"O": 0.24, "Si": 0.02, "Hf": 0.35, "Gd": 0.35, "Lu": 0.04}, "threshold_shift_V": -1.243, "largest_force_left_eV_per_angstrom": 0.61, "dopants": {"Gd": {"effective_coordination_number": 5.08, "oxygen_bond_angstrom": 2.309, "share_of_its_oxygens_on_Si": 0.38, "share_of_its_oxygens_on_Hf": 0.58}, "Lu": {"effective_coordination_number": 3.87, "oxygen_bond_angstrom": 2.12, "share_of_its_oxygens_on_Si": 0.29, "share_of_its_oxygens_on_Hf": 0.43}}, "Si_O_Si_bridges": 42, "oxygens_on_one_Si": 12, "O_O_bonds": 0}, "structure_from_the_learned_potentials": {"cell_angstrom": [10.5, 10.5, 29.0], "elements": "O O O O Si O O Si Si Si O O Si O O O O Si Si O O O O O Si Si O Si O O O O O Si Si Si O Si Si Si Si O O O O O O Si O O O O O O O O O O Si Si Si O O Si O O Si O O O Si O O O O O Hf O O Hf O O O O Hf O O O O O O O Hf O Hf O Hf O O Hf O O Hf Hf Hf Hf O Hf Hf O O Hf O O Hf O O O O O O Hf Hf O Hf O O O O O Hf Hf Hf O O Hf O Hf O O Hf O O O O O Gd O Gd Gd Gd Lu O O O O Gd Gd O O O Lu O O", "tags": "10110100000110001001000101100101011111111000110110010101111011101001000121111222212212211111221112221112111221121212212121112112121222221221122211111111111111111111", "positions_angstrom": [[2.353, 6.719, 10.128], [8.428, 9.501, 7.261], [1.246, 2.453, 9.461], [4.91, 6.732, 14.31], [6.46, 1.243, 5.784], [9.258, 9.364, 13.278], [7.334, 5.438, 5.501], [0.918, 10.482, 6.298], [5.293, 10.36, 8.029], [8.407, 6.592, 5.96], [3.147, 2.494, 5.867], [10.441, 5.406, 10.303], [6.446, 7.928, 10.824], [2.041, 4.934, 5.837], [6.105, 4.55, 7.751], [6.341, 0.931, 7.377], [5.091, 10.44, 9.619], [0.314, 2.493, 8.111], [7.405, 8.448, 7.956], [1.85, 9.774, 9.977], [0.814, 1.424, 7.021], [8.409, 8.034, 5.129], [5.873, 8.886, 7.568], [4.565, 5.196, 9.917], [0.693, 5.272, 6.705], [5.169, 10.42, 11.222], [5.616, 1.381, 11.843], [3.574, 0.929, 5.912], [9.287, 2.164, 8.504], [5.489, 2.877, 9.672], [3.861, 0.274, 7.388], [3.735, 9.997, 11.878], [2.281, 0.068, 5.4], [0.546, 9.353, 9.085], [3.666, 5.736, 13.783], [0.917, 2.29, 11.045], [2.336, 6.328, 14.504], [0.851, 6.455, 9.516], [9.045, 1.218, 9.802], [4.952, 8.156, 15.127], [2.135, 10.038, 11.545], [7.872, 6.982, 7.452], [10.147, 10.115, 5.35], [5.003, 0.852, 5.114], [6.27, 9.321, 11.728], [0.082, 7.895, 9.539], [0.218, 3.897, 7.37], [6.556, 2.404, 10.836], [0.593, 8.57, 15.009], [9.927, 5.966, 5.934], [1.153, 6.205, 7.933], [4.887, 7.609, 10.458], [7.592, 0.254, 5.124], [3.74, 4.154, 14.147], [3.555, 4.084, 7.878], [7.495, 1.199, 10.165], [3.658, 5.974, 12.207], [7.496, 3.492, 11.527], [0.099, 8.39, 13.451], [6.264, 4.364, 6.119], [3.824, 6.39, 10.667], [9.817, 10.334, 9.521], [1.763, 1.118, 11.791], [4.898, 4.13, 8.792], [9.814, 1.872, 11.13], [6.743, 2.852, 5.669], [3.355, 4.049, 6.252], [9.921, 6.913, 13.168], [0.94, 9.397, 7.502], [4.732, 4.597, 5.564], [8.635, 9.6, 5.651], [7.374, 8.362, 9.568], [4.51, 9.605, 22.07], [8.037, 9.534, 17.916], [6.034, 3.709, 16.368], [3.696, 1.6, 14.968], [1.922, 5.726, 16.339], [7.278, 0.858, 23.83], [1.98, 9.603, 21.864], [0.738, 2.605, 23.452], [7.278, 7.861, 23.842], [7.159, 1.308, 14.829], [7.278, 4.354, 23.836], [4.835, 4.359, 23.879], [5.337, 0.471, 14.686], [4.835, 7.853, 23.881], [4.514, 2.607, 22.065], [5.654, 6.274, 18.854], [5.448, 9.229, 19.388], [3.566, 2.315, 17.952], [3.116, 4.476, 20.237], [3.322, 9.564, 17.94], [5.983, 2.606, 23.459], [9.757, 9.604, 22.073], [6.104, 5.688, 16.733], [0.802, 1.097, 14.552], [2.317, 2.744, 19.646], [4.836, 0.857, 23.881], [7.229, 6.114, 21.881], [5.982, 9.605, 23.462], [1.032, 3.556, 12.019], [3.077, 7.764, 20.233], [7.375, 9.812, 19.757], [0.733, 6.106, 23.455], [4.6, 0.539, 18.57], [9.54, 2.618, 19.474], [8.719, 0.851, 20.239], [3.395, 7.855, 22.35], [5.978, 6.106, 23.462], [2.484, 6.632, 18.067], [8.533, 4.338, 20.218], [8.642, 7.857, 22.363], [0.395, 7.643, 19.522], [7.228, 9.607, 21.877], [4.068, 3.307, 16.152], [4.512, 6.107, 22.062], [10.09, 4.359, 23.883], [6.533, 1.015, 18.853], [2.031, 7.858, 23.828], [3.332, 0.905, 20.158], [9.758, 6.109, 22.069], [1.557, 6.091, 19.807], [4.235, 7.778, 18.598], [0.724, 1.496, 19.442], [3.398, 4.356, 22.347], [5.534, 0.451, 16.625], [8.139, 7.844, 20.137], [1.985, 2.608, 21.864], [5.181, 7.683, 16.661], [2.032, 4.352, 23.821], [7.634, 0.856, 16.938], [3.4, 0.856, 22.347], [8.646, 4.357, 22.362], [10.091, 0.857, 23.882], [9.761, 2.609, 22.069], [0.737, 9.603, 23.454], [0.687, 4.134, 19.335], [8.648, 0.856, 22.359], [2.031, 0.853, 23.818], [6.253, 9.0, 14.591], [7.474, 6.023, 19.716], [1.982, 6.112, 21.868], [10.089, 7.854, 23.886], [7.234, 2.611, 21.875], [7.533, 6.072, 15.269], [9.819, 3.612, 14.19], [9.052, 4.54, 16.099], [4.025, 5.255, 16.623], [1.93, 10.194, 15.79], [7.76, 7.602, 13.628], [1.478, 9.619, 19.575], [9.235, 0.864, 14.086], [3.833, 9.303, 14.92], [8.808, 2.489, 17.589], [7.17, 6.84, 11.75], [7.867, 5.548, 17.807], [9.445, 4.656, 12.04], [9.781, 8.426, 16.989], [1.847, 3.765, 16.098], [0.748, 9.729, 17.539], [1.304, 9.006, 12.487], [1.5, 2.992, 14.088], [10.471, 6.112, 16.564], [9.06, 10.428, 15.902]]}, "structure_after_r2SCAN": {"cell_angstrom": [10.5, 10.5, 29.0], "elements": "O O O O Si O O Si Si Si O O Si O O O O Si Si O O O O O Si Si O Si O O O O O Si Si Si O Si Si Si Si O O O O O O Si O O O O O O O O O O Si Si Si O O Si O O Si O O O Si O O O O O Hf O O Hf O O O O Hf O O O O O O O Hf O Hf O Hf O O Hf O O Hf Hf Hf Hf O Hf Hf O O Hf O O Hf O O O O O O Hf Hf O Hf O O O O O Hf Hf Hf O O Hf O Hf O O Hf O O O O O Gd O Gd Gd Gd Lu O O O O Gd Gd O O O Lu O O", "tags": "10110100000110001001000101100101011111111000110110010101111011101001000121111222212212211111221112221112111221121212212121112112121222221221122211111111111111111111", "positions_angstrom": [[2.399, 6.81, 9.986], [8.428, 9.501, 7.261], [1.24, 2.55, 9.442], [4.882, 7.746, 14.077], [6.46, 1.243, 5.784], [9.194, 10.082, 13.245], [7.334, 5.438, 5.501], [0.918, 10.482, 6.298], [5.293, 10.36, 8.029], [8.407, 6.592, 5.96], [3.147, 2.494, 5.867], [10.392, 5.556, 10.285], [6.532, 7.912, 10.703], [2.041, 4.934, 5.837], [6.105, 4.55, 7.751], [6.341, 0.931, 7.377], [5.158, 10.49, 9.621], [0.314, 2.493, 8.111], [7.405, 8.448, 7.956], [1.878, 9.889, 9.92], [0.814, 1.424, 7.021], [8.409, 8.034, 5.129], [5.873, 8.886, 7.568], [4.489, 5.124, 9.984], [0.693, 5.272, 6.705], [5.175, 10.427, 11.22], [5.616, 1.398, 11.882], [3.574, 0.929, 5.912], [9.287, 2.164, 8.504], [5.5, 2.872, 9.662], [3.861, 0.274, 7.388], [3.73, 9.999, 11.789], [2.281, 0.068, 5.4], [0.56, 9.426, 9.089], [3.744, 6.599, 13.652], [0.959, 2.492, 11.052], [2.34, 7.13, 14.275], [0.861, 6.537, 9.488], [9.093, 1.278, 9.859], [4.891, 9.146, 14.933], [2.149, 10.254, 11.471], [7.872, 6.982, 7.452], [10.147, 10.115, 5.35], [5.003, 0.852, 5.114], [6.246, 9.26, 11.665], [0.104, 7.971, 9.535], [0.218, 3.897, 7.37], [6.551, 2.445, 10.849], [0.524, 9.357, 15.01], [9.927, 5.966, 5.934], [1.153, 6.205, 7.933], [5.086, 7.564, 10.058], [7.592, 0.254, 5.124], [3.959, 5.06, 14.072], [3.555, 4.084, 7.878], [7.542, 1.257, 10.257], [3.791, 6.631, 12.073], [7.424, 3.571, 11.564], [-0.02, 9.044, 13.489], [6.264, 4.364, 6.119], [3.885, 6.528, 10.487], [9.832, 10.385, 9.553], [1.936, 1.349, 11.666], [4.898, 4.13, 8.792], [9.879, 1.957, 11.161], [6.743, 2.852, 5.669], [3.355, 4.049, 6.252], [9.747, 7.6, 13.268], [0.94, 9.397, 7.502], [4.732, 4.597, 5.564], [8.635, 9.6, 5.651], [7.522, 8.451, 9.554], [4.378, 10.749, 21.84], [7.917, 10.604, 17.727], [6.013, 4.672, 16.396], [3.599, 2.562, 14.792], [1.899, 6.675, 16.148], [7.147, 2.003, 23.6], [1.849, 10.747, 21.634], [0.607, 3.749, 23.222], [7.146, 9.005, 23.612], [7.06, 2.286, 14.613], [7.146, 5.498, 23.606], [4.703, 5.503, 23.648], [5.25, 1.443, 14.489], [4.703, 8.997, 23.651], [4.382, 3.751, 21.835], [5.569, 7.353, 18.696], [5.351, 10.311, 19.172], [3.491, 3.37, 17.801], [3.019, 5.599, 20.013], [3.229, 10.631, 17.729], [5.852, 3.75, 23.229], [9.625, 10.749, 21.843], [6.016, 6.658, 16.658], [0.667, 1.958, 14.301], [2.228, 3.85, 19.443], [4.705, 2.002, 23.651], [7.098, 7.258, 21.651], [5.85, 10.749, 23.232], [1.071, 3.816, 11.915], [2.956, 8.88, 20.001], [7.258, 10.94, 19.541], [0.601, 7.25, 23.225], [4.517, 1.613, 18.356], [9.444, 3.724, 19.303], [8.602, 1.988, 20.025], [3.264, 9.0, 22.12], [5.846, 7.25, 23.232], [2.46, 7.674, 17.836], [8.438, 5.465, 20.008], [8.511, 9.001, 22.133], [0.279, 8.68, 19.149], [7.096, 10.751, 21.647], [4.064, 4.261, 16.0], [4.381, 7.252, 21.832], [9.959, 5.503, 23.653], [6.425, 2.11, 18.652], [1.9, 9.003, 23.598], [3.227, 2.001, 19.953], [9.627, 7.253, 21.839], [1.491, 7.173, 19.563], [4.152, 8.86, 18.396], [0.634, 2.628, 19.249], [3.267, 5.501, 22.117], [5.445, 1.505, 16.44], [8.067, 8.984, 19.94], [1.853, 3.752, 21.634], [5.084, 8.653, 16.468], [1.9, 5.497, 23.591], [7.557, 1.919, 16.724], [3.268, 2.0, 22.117], [8.514, 5.502, 22.132], [9.96, 2.001, 23.651], [9.629, 3.753, 21.839], [0.605, 10.747, 23.224], [0.621, 5.253, 19.134], [8.517, 2.001, 22.129], [1.9, 1.998, 23.588], [6.196, 9.991, 14.411], [7.4, 7.163, 19.529], [1.85, 7.256, 21.638], [9.958, 8.998, 23.656], [7.102, 3.756, 21.645], [7.361, 6.913, 15.125], [9.73, 4.452, 14.003], [8.971, 5.5, 15.935], [3.981, 6.213, 16.461], [1.81, 11.13, 15.621], [7.599, 8.344, 13.474], [1.427, 10.774, 19.354], [9.117, 1.654, 13.855], [3.761, 10.276, 14.73], [8.726, 3.562, 17.43], [7.321, 6.914, 11.692], [7.851, 6.758, 17.64], [9.083, 5.219, 11.96], [9.717, 9.291, 17.067], [1.861, 4.721, 15.915], [0.606, 10.813, 17.37], [1.211, 9.399, 12.454], [1.376, 3.832, 13.993], [10.461, 6.982, 16.441], [8.987, 11.513, 15.749]]}, "run_times": ["melt and quench of 2 cells with the learned potential PET-MAD, 64 runs (164 atoms): 1,991 to 5,593 s each on 4 vCPUs (AMD EPYC, Intel Xeon).", "r²SCAN relaxation in VASP, 128 runs (164 atoms): 2,190 to 6,919 s each on 16 vCPUs (AMD EPYC, Intel Xeon).", "a step, with no result as it stopped with an error, 8 runs: 3,705 to 4,633 s each on 16 vCPUs (AMD EPYC, Intel Xeon)."]}